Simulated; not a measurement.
{"formula": "CeGaO3", "space_group": "Pnma", "property": "band gap", "method": {"name": "HSE06, without phonons or spin–orbit coupling", "program": "dft", "known_error": "We have no test on such magnets, and in our tests on 44 magnetic insulators of 3d metals HSE06 missed the measured gap by 0.7 eV on average."}, "notes": ["The remaining notes are on the crystal's structure and ground state.", "r²SCAN+U can choose the wrong magnetic order, or give one to a crystal that really has none."], "caution": "The crystal's structure or ground state is in some doubt; see the notes after the results.", "values": {"band_gap_eV": 3.39, "gap_type": "direct", "valence_top_at": "Γ", "conduction_bottom_at": "Γ", "least_direct_gap_eV": 3.39, "sizes_of_the_largest_moments_within_atomic_spheres_μB": {"Ce": 0.94}}, "structure": {"cell": {"a": 5.516, "b": 7.771, "c": 5.463}, "sites": [["Ce", "4c", 0.0296, 0.25, 0.4934], ["Ga", "4a", 0, 0, 0], ["O", "4c", 0.4863, 0.25, 0.5736], ["O", "8d", 0.2156, 0.539, 0.7154]], "relaxed_in": "r²SCAN+U (U = 1 eV on Ce)", "starting_structure": "a calculated one from the Open Quantum Materials Database"}, "ground_state": {"method": "r²SCAN+U", "program": "dft", "energy_above_hull_meV_per_atom": 0, "band_gap_eV": 1.79, "magnetic_order": "ferromagnetic", "kind_of_order_is_decided_in_this_method": false}, "notes_on_the_results": {"notes": ["Both edges belong to the majority spin.", "The remaining notes are on the crystal's structure and ground state.", "The magnetic order is undecided, since the lowest states are too close to rank with confidence."]}, "run_times": {"this_property": ["HSE06 single point with band energies (20 atoms, 32 k-points, bands at 1 k-point, spin-polarised): 4.3 min on 16 vCPUs (AMD EPYC)."]}}